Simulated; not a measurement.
{"material": "Sc₅Sn₃ on AlGaAs₂(001)", "family": "metallic compounds on III–V and II–VI semiconductors", "design": {"semiconductor": "AlGaAs2", "face": "(001)", "contact": "Sc5Sn3"}, "name": "Sc₅Sn₃ on AlGaAs₂(001)", "semiconductor": "AlGaAs2", "semiconductor_face": "(001)", "contact": "Sc5Sn3", "contact_structure": "relaxed from COD 8104090", "contact_space_group": "P6_3/mcm", "spin": "none, so any magnetic order is left out", "terminating_element": null, "segregated_element": null, "method": "Periodic cells of alternating semiconductor and contact, each with two interfaces and its own orientation of the contact, which takes the strain. The learned potential PET-MAD chose each cell's endings and arrangement. Our DFT code then relaxed all but the semiconductor's middle in r²SCAN (PAW, 480 eV). A barrier joins r²SCAN's Fermi level to the bulk's HSE06 band edges through the electrostatic potential in that middle, with spin–orbit coupling in the valence edge. It and the interface energy are means of the cell's two interfaces. The interface energy is against the bulk semiconductor and the strained contact, whose strain energy is the learned potential's, at the chemical potentials given, which are in the middle of any range that is left free, and against the pure element for any added atoms. That with no reservoir has each cell at the potentials that favour it least, of those that the two crystals allow with the difference between the two mixed elements held as given. A relaxation has settled once its forces are under 0.12 eV/Å and the next step promises under 0.03 eV, or once they are under 0.35 eV/Å and two steps have gained under 0.03 eV.", "check_against_measurements": {"summary": "This method failed its comparison with measurements on such contacts. Against 47 published barriers of cleanly laid contacts on III–V crystals, nearly all pure metals and two on an antimony-covered face, it was 0.30 eV off (root mean square), and 0.19 eV too low on average. The difference between two contacts on one crystal was 0.22 eV off, which is worse than the 0.17 eV of predicting none, though the difference between two semiconductors under one metal did beat that. These compounds, the ordered alloys and interface energies are unchecked. So these values are this method's, and aren't known to be a real contact's.", "properties": {}}, "notes": ["arsenic's chemical potential is against its layers as r²SCAN relaxed them, which lie much further apart than in grey arsenic", "every interface is clean and at 0 K; the search lets the outer 3 to 4 Å of each crystal mix, which for a reactive metal can take up most or all of the contact, as that may be only 11 Å thick", "the search is short and can miss the lowest arrangement, and the barriers have no image lowering or band bending", "the k-mesh is shifted to leave out the zone's centre, so states at a band's very edge aren't sampled; a negative barrier means that the Fermi level lies in the band, and its size is rough", "VASP supplied the band edges' small steps from the k-mesh to the true extrema, and the spin–orbit shift", "the two mixed elements' chemical potentials differ as the energies of formation of AlAs and GaAs do, or as nearly as the contact allows", "AlGaAs₂ is an ordered crystal, which stands for the alloy with equal parts", "a parent compound's calculated gap is 0.2 to 0.4 eV too narrow, so this crystal's is probably narrower than the real alloy's"], "caution": "Some of these results are doubtful; see the notes after them.", "electron_barrier_eV": 0.72, "hole_barrier_eV": 1.02, "hse06_band_gap_eV": 1.74, "interface_energy_J_per_m2": -0.52, "interface_energy_with_no_reservoir_J_per_m2": 0.52, "values_are": "means over the cells", "cells_without_a_result": 0, "barrier_standard_error_eV": 0.16, "barrier_standard_error_is": "from the difference between a cell's two interfaces", "chemical_potentials_against_the_elements_eV": {"Al": -0.79, "Ga": -0.45, "As": -0.45, "Sc": -0.66, "Sn": -1.1}, "cells": [{"contact_face": "(10-10)", "contact_strains_percent": [-1.2, -4.7], "area_angstrom2": 96.7, "formula": "Al24As55Ga24Sc43Sn16", "electron_barrier_eV": 0.62, "hole_barrier_eV": 1.11, "interface_energy_J_per_m2": -0.5, "rough_electron_barriers_at_the_semiconductors_upper_and_lower_faces_from_the_field_in_its_middle_eV": [0.95, 0.3], "k_mesh": [4, 2, 1], "largest_force_eV_per_angstrom": 0.054, "relaxation_settled": true, "thickest_mixed_layer_angstrom": 4.4, "contact_atoms": 59, "contact_atoms_over_3.6_angstrom_from_the_semiconductors": 28, "structure_from_the_learned_potential": {"lattice_angstrom": [[8.029, 0.0, 0.0], [0.0, 12.044, 0.0], [-3.18, 1.119, 37.447]], "species": ["Sc", "Sc", "Sn", "Sn", "Sn", "Sn", "Sc", "Sc", "As", "Sc", "Sc", "Sc", "Sc", "Sc", "Sc", "Sc", "As", "As", "Sc", "As", "As", "As", "As", "Al", "Al", "Sc", "Al", "Al", "Al", "Al", "As", "As", "As", "As", "As", "As", "Ga", "Ga", "Ga", "Ga", "Ga", "Ga", "As", "As", "As", "As", "As", "As", "Al", "Al", "Al", "Al", "Al", "Al", "As", "As", "As", "As", "As", "As", "Ga", "Ga", "Ga", "Ga", "Ga", "Ga", "As", "As", "As", "As", "As", "As", "Al", "Al", "Al", "Al", "Al", "Al", "As", "As", "As", "As", "As", "As", "Ga", "Ga", "Ga", "Ga", "Ga", "Ga", "As", "As", "As", "As", "As", "As", "Al", "Al", "Al", "Al", "Al", "Al", "As", "As", "As", "As", "As", "As", "Ga", "Ga", "Ga", "Ga", "Sc", "Ga", "Ga", "As", "Sc", "As", "Sc", "As", "As", "As", "As", "Sc", "Sc", "Sc", "Sc", "Sc", "Sc", "Sc", "Sn", "Sn", "Sc", "Sc", "Sc", "Sn", "Sn", "Sc", "Sc", "Sc", "Sc", "Sc", "Sc", "Sc", "Sc", "Sc", "Sn", "Sn", "Sn", "Sn", "Sn", "Sn", "Sn", "Sn", "Sc", "Sc", "Sc", "Sc", "Sc", "Sc", "Sc", "Sc"], "cartesian_positions_angstrom": [[5.821, 6.575, -14.976], [2.25, 9.478, -14.968], [7.294, 9.462, -14.923], [0.784, 6.594, -14.929], [0.923, 0.54, -14.905], [7.15, 3.494, -14.909], [6.033, 0.373, -14.874], [2.047, 3.654, -14.891], [4.043, 2.017, -14.743], [4.72, 3.989, -13.157], [3.356, 0.042, -13.149], [2.925, 6.648, -13.062], [5.15, 9.42, -13.064], [0.171, 10.962, -12.594], [7.901, 5.108, -12.59], [8.05, 2.013, -12.421], [5.526, 6.722, -12.291], [2.559, 9.358, -12.299], [8.064, 8.042, -12.121], [5.855, 0.081, -11.846], [2.216, 3.945, -11.845], [6.255, 3.659, -11.1], [1.81, 0.354, -11.094], [6.242, 9.973, -10.385], [1.822, 6.1, -10.383], [4.023, 8.043, -10.364], [6.099, 5.78, -9.916], [1.924, 10.266, -9.914], [6.011, 1.679, -9.837], [2.034, 2.342, -9.837], [3.916, 5.975, -8.66], [4.113, 10.096, -8.656], [7.951, 10.049, -8.556], [0.084, 6.021, -8.572], [4.022, 2.012, -8.474], [0.006, 2.01, -8.455], [0.0, 8.031, -7.131], [4.016, 8.037, -7.139], [8.0, 4.032, -7.085], [0.038, 12.038, -7.078], [4.036, 4.028, -7.064], [3.998, 12.042, -7.063], [6.034, -0.004, -5.689], [6.024, 4.042, -5.659], [6.022, 8.022, -5.711], [2.014, -0.025, -5.656], [2.001, 4.02, -5.691], [2.01, 8.035, -5.711], [6.022, 10.037, -4.256], [6.022, 2.007, -4.256], [6.022, 6.022, -4.256], [2.007, 10.037, -4.256], [2.007, 2.007, -4.256], [2.007, 6.022, -4.256], [0.0, 10.037, -2.844], [0.0, 2.007, -2.844], [0.0, 6.022, -2.844], [4.015, 10.037, -2.844], [4.015, 2.007, -2.844], [4.015, 6.022, -2.844], [0.0, 0.0, -1.422], [8.029, 4.015, -1.422], [8.029, 8.029, -1.422], [4.015, 12.044, -1.422], [4.015, 4.015, -1.422], [4.015, 8.029, -1.422], [6.022, 0.0, 0.0], [6.022, 4.015, 0.0], [6.022, 8.029, 0.0], [2.007, 0.0, 0.0], [2.007, 4.015, 0.0], [2.007, 8.029, 0.0], [6.022, 10.037, 1.411], [6.022, 2.007, 1.411], [6.022, 6.022, 1.411], [2.007, 10.037, 1.411], [2.007, 2.007, 1.411], [2.007, 6.022, 1.411], [0.0, 10.037, 2.822], [0.0, 2.007, 2.822], [0.0, 6.022, 2.822], [4.015, 10.037, 2.822], [4.015, 2.007, 2.822], [4.015, 6.022, 2.822], [0.0, 0.0, 4.245], [8.029, 4.015, 4.245], [8.029, 8.029, 4.245], [4.015, 12.044, 4.245], [4.015, 4.015, 4.245], [4.015, 8.029, 4.245], [6.012, 0.042, 5.635], [6.03, 3.977, 5.649], [6.046, 8.03, 5.693], [2.001, 0.046, 5.722], [1.95, 3.992, 5.713], [2.042, 8.011, 5.687], [6.115, 10.11, 7.025], [2.188, 10.04, 7.054], [5.846, 2.006, 7.083], [6.097, 5.963, 7.042], [1.884, 6.001, 7.1], [1.825, 2.04, 7.21], [4.009, 5.766, 8.278], [0.164, 9.944, 8.346], [4.182, 10.341, 8.537], [7.705, 2.008, 8.694], [7.987, 5.985, 8.72], [3.831, 2.118, 8.745], [4.432, 7.924, 9.063], [0.58, 11.917, 9.724], [7.041, 8.132, 9.71], [4.667, 4.161, 10.052], [5.44, 0.51, 10.274], [7.303, 3.997, 10.243], [2.526, 1.101, 10.852], [2.663, 7.809, 11.045], [4.835, 9.315, 11.198], [7.076, 10.661, 11.367], [0.841, 6.016, 11.572], [3.263, 4.459, 12.292], [6.523, 7.197, 12.368], [3.288, 11.132, 12.464], [6.451, 1.709, 12.529], [0.911, 9.09, 12.57], [0.909, 3.092, 12.578], [0.759, 0.14, 12.705], [5.98, 4.489, 12.777], [3.868, 1.758, 13.271], [3.964, 7.108, 13.276], [5.714, 11.096, 13.648], [0.021, 4.663, 14.961], [1.689, 7.578, 15.0], [6.736, 7.659, 15.03], [3.002, 10.639, 15.12], [3.038, 4.552, 15.063], [0.052, 10.608, 15.118], [1.664, 1.66, 15.112], [6.712, 1.745, 15.167], [3.894, 1.598, 16.85], [3.864, 7.624, 16.825], [5.862, 4.666, 16.776], [5.874, 10.668, 16.918], [0.835, 3.148, 17.553], [0.882, 9.128, 17.539], [0.835, 6.129, 17.474], [0.87, 0.124, 17.545], [3.315, 4.627, 17.97], [3.301, 10.665, 18.032], [6.434, 1.632, 18.035], [6.432, 7.636, 17.973], [7.287, 4.668, 19.564], [7.346, 10.648, 19.593], [2.456, 1.608, 19.586], [2.402, 7.629, 19.573], [4.853, 6.144, 20.059], [4.893, 0.114, 20.085], [4.873, 3.137, 20.073], [4.872, 9.143, 20.005], [1.843, 4.627, 20.638], [1.867, 10.648, 20.787], [7.907, 1.628, 20.664], [7.871, 7.649, 20.758]]}, "structure_relaxed_in_r2scan": {"lattice_angstrom": [[8.029, 0.0, 0.0], [0.0, 12.044, 0.0], [-3.21, 1.095, 37.42]], "species": ["Sc", "Sc", "Sn", "Sn", "Sn", "Sn", "Sc", "Sc", "As", "Sc", "Sc", "Sc", "Sc", "Sc", "Sc", "Sc", "As", "As", "Sc", "As", "As", "As", "As", "Al", "Al", "Sc", "Al", "Al", "Al", "Al", "As", "As", "As", "As", "As", "As", "Ga", "Ga", "Ga", "Ga", "Ga", "Ga", "As", "As", "As", "As", "As", "As", "Al", "Al", "Al", "Al", "Al", "Al", "As", "As", "As", "As", "As", "As", "Ga", "Ga", "Ga", "Ga", "Ga", "Ga", "As", "As", "As", "As", "As", "As", "Al", "Al", "Al", "Al", "Al", "Al", "As", "As", "As", "As", "As", "As", "Ga", "Ga", "Ga", "Ga", "Ga", "Ga", "As", "As", "As", "As", "As", "As", "Al", "Al", "Al", "Al", "Al", "Al", "As", "As", "As", "As", "As", "As", "Ga", "Ga", "Ga", "Ga", "Sc", "Ga", "Ga", "As", "Sc", "As", "Sc", "As", "As", "As", "As", "Sc", "Sc", "Sc", "Sc", "Sc", "Sc", "Sc", "Sn", "Sn", "Sc", "Sc", "Sc", "Sn", "Sn", "Sc", "Sc", "Sc", "Sc", "Sc", "Sc", "Sc", "Sc", "Sc", "Sn", "Sn", "Sn", "Sn", "Sn", "Sn", "Sn", "Sn", "Sc", "Sc", "Sc", "Sc", "Sc", "Sc", "Sc", "Sc"], "cartesian_positions_angstrom": [[5.815, 6.59, -14.951], [2.25, 9.467, -14.944], [7.286, 9.42, -14.905], [0.784, 6.635, -14.908], [0.932, 0.583, -14.881], [7.129, 3.441, -14.88], [6.045, 0.386, -14.852], [2.021, 3.638, -14.858], [4.035, 2.015, -14.732], [4.753, 3.953, -13.13], [3.31, 0.073, -13.132], [2.921, 6.638, -13.039], [5.149, 9.427, -13.035], [0.196, 10.959, -12.625], [7.873, 5.104, -12.624], [8.047, 2.01, -12.376], [5.51, 6.71, -12.304], [2.564, 9.358, -12.311], [8.057, 8.032, -12.106], [5.843, 0.063, -11.876], [2.223, 3.956, -11.874], [6.304, 3.685, -11.046], [1.759, 0.329, -11.044], [6.253, 9.945, -10.427], [1.812, 6.122, -10.419], [4.029, 8.04, -10.36], [6.13, 5.829, -9.936], [1.898, 10.218, -9.937], [6.009, 1.656, -9.867], [2.04, 2.36, -9.866], [3.95, 5.979, -8.616], [4.08, 10.082, -8.613], [7.932, 10.026, -8.551], [0.102, 6.044, -8.562], [4.024, 2.009, -8.484], [0.008, 2.008, -8.461], [-0.002, 8.032, -7.11], [4.012, 8.032, -7.128], [8.016, 4.042, -7.094], [0.02, 12.025, -7.085], [4.069, 4.023, -7.073], [3.968, 12.037, -7.074], [6.011, -0.0, -5.691], [6.044, 4.035, -5.653], [6.016, 8.022, -5.695], [1.994, -0.02, -5.651], [2.022, 4.016, -5.694], [2.01, 8.036, -5.695], [6.022, 10.037, -4.256], [6.022, 2.007, -4.256], [6.022, 6.022, -4.256], [2.007, 10.037, -4.256], [2.007, 2.007, -4.256], [2.007, 6.022, -4.256], [0.0, 10.037, -2.844], [0.0, 2.007, -2.844], [0.0, 6.022, -2.844], [4.015, 10.037, -2.844], [4.015, 2.007, -2.844], [4.015, 6.022, -2.844], [0.0, 0.0, -1.422], [8.029, 4.015, -1.422], [8.029, 8.029, -1.422], [4.015, 12.044, -1.422], [4.015, 4.015, -1.422], [4.015, 8.029, -1.422], [6.022, 0.0, 0.0], [6.022, 4.015, 0.0], [6.022, 8.029, 0.0], [2.007, 0.0, 0.0], [2.007, 4.015, 0.0], [2.007, 8.029, 0.0], [6.022, 10.037, 1.411], [6.022, 2.007, 1.411], [6.022, 6.022, 1.411], [2.007, 10.037, 1.411], [2.007, 2.007, 1.411], [2.007, 6.022, 1.411], [0.0, 10.037, 2.822], [0.0, 2.007, 2.822], [0.0, 6.022, 2.822], [4.015, 10.037, 2.822], [4.015, 2.007, 2.822], [4.015, 6.022, 2.822], [0.0, 0.0, 4.245], [8.029, 4.015, 4.245], [8.029, 8.029, 4.245], [4.015, 12.044, 4.245], [4.015, 4.015, 4.245], [4.015, 8.029, 4.245], [6.028, 0.06, 5.64], [6.045, 3.992, 5.606], [6.036, 8.055, 5.676], [2.016, 0.073, 5.711], [1.969, 4.011, 5.678], [2.03, 8.021, 5.675], [6.113, 10.127, 7.053], [2.163, 10.059, 7.05], [5.97, 2.051, 7.099], [6.089, 5.973, 7.006], [1.883, 6.006, 7.108], [1.939, 2.091, 7.228], [4.013, 5.749, 8.256], [0.156, 9.974, 8.365], [4.142, 10.295, 8.54], [7.875, 2.12, 8.665], [7.95, 6.012, 8.671], [4.015, 2.106, 8.619], [4.415, 7.882, 9.128], [0.509, 12.0, 9.739], [7.072, 8.115, 9.743], [4.692, 4.112, 10.016], [4.993, 0.292, 10.359], [7.329, 4.121, 10.258], [2.421, 1.076, 10.974], [2.651, 7.738, 11.073], [4.847, 9.216, 11.272], [7.014, 10.695, 11.327], [0.913, 6.016, 12.031], [3.223, 4.399, 12.303], [6.482, 7.161, 12.372], [3.237, 11.076, 12.461], [6.372, 1.69, 12.49], [0.874, 9.096, 12.517], [0.831, 3.02, 12.547], [0.642, 0.1, 12.812], [5.915, 4.468, 12.868], [3.802, 1.707, 13.277], [3.955, 7.072, 13.339], [5.673, 11.1, 13.61], [0.01, 4.638, 14.94], [1.636, 7.536, 14.962], [6.685, 7.614, 15.036], [2.972, 10.617, 15.121], [3.037, 4.508, 15.053], [0.003, 10.511, 15.112], [1.609, 1.67, 15.121], [6.649, 1.757, 15.144], [3.848, 1.579, 16.842], [3.804, 7.597, 16.828], [5.844, 4.65, 16.775], [5.848, 10.63, 16.923], [0.8, 3.128, 17.577], [0.84, 9.09, 17.518], [0.806, 6.099, 17.451], [0.822, 0.089, 17.493], [3.291, 4.616, 17.974], [3.266, 10.653, 18.015], [6.396, 1.592, 18.029], [6.382, 7.587, 17.972], [7.251, 4.654, 19.569], [7.32, 10.63, 19.582], [2.417, 1.565, 19.58], [2.362, 7.599, 19.564], [4.807, 6.114, 20.112], [4.866, 0.089, 20.121], [4.833, 3.11, 20.048], [4.84, 9.118, 19.983], [1.79, 4.615, 20.656], [1.849, 10.623, 20.75], [7.89, 1.595, 20.676], [7.824, 7.617, 20.726]]}}, {"contact_face": "(10-10)", "contact_strains_percent": [1.1, -6.8], "area_angstrom2": 96.7, "formula": "Al24As56Ga25Sc39Sn16", "electron_barrier_eV": 0.81, "hole_barrier_eV": 0.92, "interface_energy_J_per_m2": -0.53, "rough_electron_barriers_at_the_semiconductors_upper_and_lower_faces_from_the_field_in_its_middle_eV": [0.75, 0.88], "k_mesh": [6, 2, 1], "largest_force_eV_per_angstrom": 0.06, "relaxation_settled": true, "thickest_mixed_layer_angstrom": 3.3, "contact_atoms": 55, "contact_atoms_over_3.6_angstrom_from_the_semiconductors": 23, "structure_from_the_learned_potential": {"lattice_angstrom": [[4.015, 4.015, 0.0], [-12.044, 12.044, 0.0], [3.797, -1.761, 37.11]], "species": ["Sn", "Sc", "Sn", "Sc", "Sn", "Sc", "Sn", "Sc", "As", "Sc", "Sc", "Sc", "Sc", "Sc", "Sc", "As", "Sc", "As", "As", "As", "Sc", "As", "As", "Al", "Al", "Al", "Al", "Al", "Al", "As", "As", "As", "As", "As", "As", "Ga", "Ga", "Ga", "Ga", "Ga", "Ga", "As", "As", "As", "As", "As", "As", "Al", "Al", "Al", "Al", "Al", "Al", "As", "As", "As", "As", "As", "As", "Ga", "Ga", "Ga", "Ga", "Ga", "Ga", "As", "As", "As", "As", "As", "As", "Al", "Al", "Al", "Al", "Al", "Al", "As", "As", "As", "As", "As", "As", "Ga", "Ga", "Ga", "Ga", "Ga", "Ga", "As", "As", "As", "As", "As", "As", "Al", "Al", "Al", "Al", "Al", "Al", "As", "As", "As", "As", "As", "As", "Ga", "Ga", "Ga", "Ga", "Ga", "Ga", "As", "Sc", "As", "As", "As", "Sc", "Sc", "As", "Sc", "Ga", "Sc", "Sc", "Sc", "As", "As", "Sc", "Sc", "Sn", "Sn", "Sn", "Sn", "Sc", "Sc", "Sc", "Sc", "Sc", "Sc", "Sc", "Sc", "Sc", "Sc", "Sn", "Sn", "Sn", "Sn", "Sn", "Sn", "Sn", "Sn", "Sc", "Sc", "Sc", "Sc", "Sc", "Sc", "Sc", "Sc"], "cartesian_positions_angstrom": [[-7.692, 12.438, -15.072], [-8.755, 9.516, -15.092], [-11.018, 11.74, -14.955], [-4.014, 8.751, -14.858], [-5.08, 5.874, -14.756], [2.128, 2.528, -14.816], [-1.784, 6.466, -14.67], [-2.876, 3.642, -14.627], [1.546, 5.082, -14.565], [-6.019, 10.835, -13.26], [-6.661, 7.332, -12.772], [-0.596, 1.19, -12.633], [-7.217, 14.026, -12.631], [-9.184, 11.956, -12.534], [-1.496, 8.188, -12.371], [-8.432, 9.265, -12.516], [-0.102, 5.082, -12.317], [-4.375, 8.987, -12.144], [1.944, 2.726, -12.143], [-2.632, 3.686, -11.906], [-3.641, 6.292, -11.862], [-7.028, 11.976, -10.98], [-11.13, 11.853, -10.792], [1.993, 5.996, -10.09], [-5.926, 9.971, -10.089], [-1.929, 9.648, -10.02], [-1.726, 6.827, -9.877], [-10.004, 13.824, -9.848], [-6.107, 13.882, -9.734], [-3.865, 6.119, -8.689], [-3.95, 10.051, -8.608], [-0.041, 2.127, -8.559], [-7.965, 9.893, -8.549], [0.106, 6.043, -8.525], [-8.095, 13.988, -8.308], [-3.935, 4.119, -7.17], [-3.996, 8.045, -7.155], [-0.068, 0.066, -7.087], [-4.002, 11.978, -7.071], [-0.027, 4.055, -7.067], [-8.061, 11.916, -7.04], [-6.022, 12.018, -5.664], [-10.088, 12.026, -5.663], [-1.967, 8.049, -5.731], [-5.989, 8.019, -5.681], [1.975, 4.033, -5.649], [-2.01, 4.036, -5.656], [-6.022, 10.037, -4.256], [-10.037, 10.037, -4.256], [-2.007, 6.022, -4.256], [-6.022, 6.022, -4.256], [2.007, 2.007, -4.256], [-2.007, 2.007, -4.256], [-4.015, 10.037, -2.844], [-8.029, 10.037, -2.844], [0.0, 6.022, -2.844], [-4.015, 6.022, -2.844], [-8.029, 14.051, -2.844], [0.0, 2.007, -2.844], [-8.029, 8.029, -1.422], [-8.029, 12.044, -1.422], [-4.015, 4.015, -1.422], [-4.015, 8.029, -1.422], [0.0, 0.0, -1.422], [0.0, 4.015, -1.422], [-6.022, 12.044, 0.0], [-10.037, 12.044, 0.0], [-2.007, 8.029, 0.0], [-6.022, 8.029, 0.0], [2.007, 4.015, 0.0], [-2.007, 4.015, 0.0], [-6.022, 10.037, 1.411], [-10.037, 10.037, 1.411], [-2.007, 6.022, 1.411], [-6.022, 6.022, 1.411], [2.007, 2.007, 1.411], [-2.007, 2.007, 1.411], [-4.015, 10.037, 2.822], [-8.029, 10.037, 2.822], [0.0, 6.022, 2.822], [-4.015, 6.022, 2.822], [-8.029, 14.051, 2.822], [0.0, 2.007, 2.822], [-8.029, 8.029, 4.245], [-8.029, 12.044, 4.245], [-4.015, 4.015, 4.245], [-4.015, 8.029, 4.245], [0.0, 0.0, 4.245], [0.0, 4.015, 4.245], [-6.025, 12.028, 5.686], [-10.039, 12.074, 5.682], [-2.006, 7.962, 5.7], [-6.028, 8.03, 5.675], [2.004, 4.067, 5.682], [-1.993, 3.992, 5.671], [1.951, 2.07, 7.046], [-9.991, 10.041, 7.041], [-2.018, 10.014, 7.038], [-2.013, 2.047, 7.124], [-6.038, 10.018, 7.116], [-2.032, 5.93, 7.135], [-8.047, 14.225, 8.393], [-3.995, 9.865, 8.478], [-4.091, 5.864, 8.52], [-8.061, 9.944, 8.531], [0.031, 6.029, 8.579], [0.019, 2.106, 8.608], [-8.149, 12.14, 9.546], [-3.408, 7.856, 9.795], [-11.894, 12.13, 9.938], [-0.718, 7.955, 9.963], [0.19, 4.118, 10.06], [-3.658, 11.45, 10.271], [-6.171, 12.05, 11.062], [-8.149, 9.908, 11.355], [-9.896, 12.062, 11.503], [2.346, 4.091, 11.734], [-1.389, 4.529, 11.97], [-7.855, 13.974, 12.051], [-5.586, 7.534, 12.23], [-3.654, 9.573, 12.216], [-2.211, 7.311, 12.249], [-3.978, 5.089, 12.277], [0.333, 2.197, 12.604], [0.848, 6.268, 12.608], [-5.538, 11.148, 13.413], [-7.295, 8.835, 13.822], [-1.494, 2.26, 14.67], [2.82, 3.711, 14.776], [-1.781, 4.841, 14.778], [-0.712, 7.71, 14.789], [-7.147, 13.523, 14.837], [-10.445, 13.08, 14.954], [-4.085, 6.91, 14.768], [-2.959, 9.838, 14.77], [-8.547, 10.882, 14.786], [0.122, 2.61, 16.827], [-5.859, 8.742, 16.272], [0.76, 6.099, 16.722], [-5.376, 12.084, 16.612], [-10.709, 11.338, 17.336], [-4.516, 5.344, 17.226], [-8.729, 13.363, 17.407], [-2.512, 7.374, 17.2], [-1.72, 4.553, 17.78], [-7.822, 10.51, 17.612], [2.565, 4.162, 17.814], [-3.378, 10.236, 17.575], [-0.385, 7.201, 19.36], [-6.489, 13.184, 19.372], [1.202, 1.49, 19.498], [-4.74, 7.541, 19.18], [-1.595, 2.351, 19.905], [-7.624, 8.375, 19.651], [0.419, 4.358, 19.903], [-5.608, 10.362, 19.622], [-8.41, 15.113, 20.505], [-2.273, 9.096, 20.317], [-2.87, 5.679, 20.479], [-8.922, 11.586, 20.443]]}, "structure_relaxed_in_r2scan": {"lattice_angstrom": [[4.015, 4.015, 0.0], [-12.044, 12.044, 0.0], [3.856, -1.699, 37.01]], "species": ["Sn", "Sc", "Sn", "Sc", "Sn", "Sc", "Sn", "Sc", "As", "Sc", "Sc", "Sc", "Sc", "Sc", "Sc", "As", "Sc", "As", "As", "As", "Sc", "As", "As", "Al", "Al", "Al", "Al", "Al", "Al", "As", "As", "As", "As", "As", "As", "Ga", "Ga", "Ga", "Ga", "Ga", "Ga", "As", "As", "As", "As", "As", "As", "Al", "Al", "Al", "Al", "Al", "Al", "As", "As", "As", "As", "As", "As", "Ga", "Ga", "Ga", "Ga", "Ga", "Ga", "As", "As", "As", "As", "As", "As", "Al", "Al", "Al", "Al", "Al", "Al", "As", "As", "As", "As", "As", "As", "Ga", "Ga", "Ga", "Ga", "Ga", "Ga", "As", "As", "As", "As", "As", "As", "Al", "Al", "Al", "Al", "Al", "Al", "As", "As", "As", "As", "As", "As", "Ga", "Ga", "Ga", "Ga", "Ga", "Ga", "As", "Sc", "As", "As", "As", "Sc", "Sc", "As", "Sc", "Ga", "Sc", "Sc", "Sc", "As", "As", "Sc", "Sc", "Sn", "Sn", "Sn", "Sn", "Sc", "Sc", "Sc", "Sc", "Sc", "Sc", "Sc", "Sc", "Sc", "Sc", "Sn", "Sn", "Sn", "Sn", "Sn", "Sn", "Sn", "Sn", "Sc", "Sc", "Sc", "Sc", "Sc", "Sc", "Sc", "Sc"], "cartesian_positions_angstrom": [[-7.732, 12.42, -15.011], [-8.776, 9.497, -14.981], [-10.998, 11.735, -14.929], [-4.062, 8.731, -14.812], [-5.083, 5.835, -14.712], [2.114, 2.524, -14.801], [-1.85, 6.444, -14.636], [-2.927, 3.618, -14.637], [1.559, 5.078, -14.56], [-6.069, 10.814, -13.21], [-6.713, 7.364, -12.84], [-0.572, 1.185, -12.713], [-7.277, 14.044, -12.608], [-9.215, 11.966, -12.51], [-1.506, 8.145, -12.361], [-8.494, 9.289, -12.384], [-0.117, 5.054, -12.43], [-4.389, 8.964, -12.114], [1.955, 2.73, -12.135], [-2.731, 3.637, -11.929], [-3.673, 6.268, -11.845], [-7.092, 11.963, -10.934], [-11.204, 11.884, -10.767], [2.034, 5.957, -10.105], [-5.91, 9.998, -10.049], [-1.922, 9.595, -10.007], [-1.713, 6.757, -9.897], [-10.015, 13.836, -9.839], [-6.083, 13.904, -9.794], [-3.864, 6.11, -8.674], [-3.932, 10.059, -8.584], [-0.035, 2.134, -8.52], [-7.972, 9.901, -8.54], [0.146, 6.046, -8.518], [-8.074, 13.979, -8.32], [-3.921, 4.106, -7.168], [-3.986, 8.045, -7.152], [-0.062, 0.051, -7.085], [-3.992, 11.99, -7.058], [-0.021, 4.07, -7.054], [-8.056, 11.926, -7.03], [-6.015, 12.018, -5.658], [-10.084, 12.026, -5.658], [-1.96, 8.046, -5.725], [-5.982, 8.021, -5.676], [1.983, 4.034, -5.645], [-2.003, 4.038, -5.645], [-6.022, 10.037, -4.256], [-10.037, 10.037, -4.256], [-2.007, 6.022, -4.256], [-6.022, 6.022, -4.256], [2.007, 2.007, -4.256], [-2.007, 2.007, -4.256], [-4.015, 10.037, -2.844], [-8.029, 10.037, -2.844], [0.0, 6.022, -2.844], [-4.015, 6.022, -2.844], [-8.029, 14.051, -2.844], [0.0, 2.007, -2.844], [-8.029, 8.029, -1.422], [-8.029, 12.044, -1.422], [-4.015, 4.015, -1.422], [-4.015, 8.029, -1.422], [0.0, 0.0, -1.422], [0.0, 4.015, -1.422], [-6.022, 12.044, 0.0], [-10.037, 12.044, 0.0], [-2.007, 8.029, 0.0], [-6.022, 8.029, 0.0], [2.007, 4.015, 0.0], [-2.007, 4.015, 0.0], [-6.022, 10.037, 1.411], [-10.037, 10.037, 1.411], [-2.007, 6.022, 1.411], [-6.022, 6.022, 1.411], [2.007, 2.007, 1.411], [-2.007, 2.007, 1.411], [-4.015, 10.037, 2.822], [-8.029, 10.037, 2.822], [0.0, 6.022, 2.822], [-4.015, 6.022, 2.822], [-8.029, 14.051, 2.822], [0.0, 2.007, 2.822], [-8.029, 8.029, 4.245], [-8.029, 12.044, 4.245], [-4.015, 4.015, 4.245], [-4.015, 8.029, 4.245], [0.0, 0.0, 4.245], [0.0, 4.015, 4.245], [-6.026, 12.023, 5.682], [-10.037, 12.056, 5.669], [-2.014, 7.948, 5.681], [-6.031, 8.02, 5.662], [1.994, 4.042, 5.661], [-1.999, 3.967, 5.654], [1.933, 2.046, 7.044], [-10.017, 10.038, 7.06], [-2.025, 9.994, 7.034], [-2.062, 2.007, 7.118], [-6.035, 10.007, 7.115], [-2.026, 5.903, 7.126], [-8.072, 14.231, 8.412], [-4.004, 9.821, 8.471], [-4.084, 5.801, 8.466], [-8.057, 9.934, 8.515], [-0.008, 5.956, 8.592], [-0.031, 2.059, 8.535], [-8.142, 12.129, 9.525], [-3.54, 7.773, 9.83], [-11.918, 12.156, 9.973], [-0.79, 7.922, 9.92], [0.174, 4.011, 10.101], [-3.702, 11.448, 10.251], [-6.141, 12.044, 11.061], [-8.135, 9.942, 11.368], [-9.87, 12.075, 11.452], [2.628, 4.176, 12.008], [-1.482, 4.628, 11.998], [-7.86, 13.914, 12.059], [-5.576, 7.565, 12.201], [-3.677, 9.644, 12.26], [-2.267, 7.338, 12.227], [-4.014, 5.079, 12.279], [0.369, 2.505, 12.674], [0.864, 6.199, 12.723], [-5.531, 11.207, 13.454], [-7.266, 8.894, 13.8], [-1.425, 2.34, 14.685], [2.988, 3.804, 14.8], [-1.801, 4.868, 14.771], [-0.738, 7.755, 14.76], [-7.086, 13.554, 14.84], [-10.317, 13.203, 14.942], [-4.067, 6.979, 14.766], [-2.93, 9.891, 14.788], [-8.524, 10.943, 14.78], [0.168, 2.684, 16.779], [-5.808, 8.79, 16.314], [0.796, 6.135, 16.656], [-5.32, 12.12, 16.631], [-10.638, 11.373, 17.218], [-4.471, 5.353, 17.197], [-8.682, 13.423, 17.421], [-2.538, 7.443, 17.181], [-1.696, 4.622, 17.772], [-7.784, 10.572, 17.617], [2.641, 4.229, 17.799], [-3.316, 10.277, 17.608], [-0.369, 7.205, 19.279], [-6.425, 13.226, 19.307], [1.196, 1.523, 19.416], [-4.747, 7.579, 19.141], [-1.593, 2.417, 19.852], [-7.592, 8.424, 19.647], [0.471, 4.376, 19.852], [-5.552, 10.387, 19.555], [-8.371, 15.14, 20.485], [-2.253, 9.125, 20.269], [-2.86, 5.713, 20.437], [-8.89, 11.624, 20.387]]}}], "notes_on_the_results": {"notes": ["in cells 1 and 2 the two interfaces together are rich in the semiconductor's anions, as the search could choose among a face's endings and add atoms; a real contact with fewer to draw on could have another barrier", "in all of its cells the two crystals have mixed, so the interface isn't abrupt: the barrier there is that of the mixed layer found, and not of the contact's own crystal and face, and the interface energy includes the heat of that reaction, as far as this thin cell and short search let it go", "the search could add or remove atoms at the chemical potentials given, as if from a reservoir, and the interface energy includes what that gained; had the two crystals been their only source, with pure elements left over or the alloy's proportions shifted, the same cells would give 0.52 J/m², or less if those elements reacted in turn", "along (001) this ordered alloy is a stack of pure planes, and the search tried only three of each face's four endings, so which parent compound's layer meets the contact, and a surplus of up to a plane, may come from that limit or from only a slight preference"]}, "run_times": ["structure search with the learned potential PET-MAD, 2 runs (160 to 162 atoms): 832 to 976 s each on 16 vCPUs (AMD EPYC).", "r²SCAN relaxation in our DFT code, 2 runs (160 to 162 atoms): 269 to 364 s each on 16 vCPUs (AMD EPYC).", "r²SCAN single point in our DFT code (162 atoms): 323 s on 60 vCPUs (Intel Xeon).", "r²SCAN single point in our DFT code (160 atoms): 140 s on 60 vCPUs (Intel Xeon)."]}